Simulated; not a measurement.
{"material": "Fm-3m Rh(111) on R-3m Bi(0001)", "family": "joints between two conductors", "design": {"substrate": "Bi", "film": "Rh", "fit": 1}, "method": "One abrupt interface between two stoichiometric slabs in vacuum, at 0 K, with the film strained to the substrate. Indices are on the axes of each space group's standard setting. Each crystal was relaxed beforehand in r²SCAN+rVV10 in VASP. The learned potential PET-MAD ranked its faces and endings, and with D3 chose the arrangement, and but for magnetic metals and some other magnets set the film's thinning and inner displacements and each slab's far face, which DFT holds as they are. r²SCAN+rVV10 in our DFT code (PAW, 480 eV, dipole correction) relaxed up to 6 Å on each side of the interface, and the same atoms of each slab alone, for up to three pairs of endings. The values are those of the pair with the highest work of separation less the cost of its two cuts, which is the potential's less what the bare slabs gain in DFT.", "check_against_measurements": {"summary": "The works were compared with published values for 30 pairs. The 6 pairs of solid elements, whose values rest on estimated surface energies, were 0.27 J/m² off (root mean square), but the 24 of a metal on a carbide, nitride or boride, mostly measured as liquid drops and then raised by 28% (the median by which the solid metals' calculated surface energies exceed their liquids' measured surface tensions), were 1.3 J/m² too high on average, and their differences hardly beat predicting none (1.15 against 1.26 J/m²). The work functions of 41 faces, nearly all of elements, were 0.31 eV off, and 0.11 eV too low on average. Works between other compounds, and the distance, are unchecked. About a fifth of the library was added after this comparison: most of its magnets, ordered alloys and semimetals, every crystal of over 24 atoms, and those with Pr, Nd or a noble gas.", "properties": {"work of separation": {"bar": "missed, with an error in a change of 1.18 J/m², against a bar of 0.45 and 1.44 for predicting no change", "least_change_taken_as_resolved": "1.45 J/m²"}, "contact potential": {"bar": "missed, with an error in a change of 0.41 eV, against a bar of 0.30 and 0.82 for predicting no change", "least_change_taken_as_resolved": "0.45 eV"}}}, "warnings": ["Nothing tests how far the two crystals would react in time, or whether this interface could be grown. Other faces, endings or oxygen contents can give very different values."], "caution": "Some of these results are doubtful; see the notes after them.", "substrate": {"formula": "Bi", "space_group": "R-3m", "lattice_lengths_A": [4.524, 4.524, 12.052], "face": "(0001)", "cells_in_the_ending": 1, "outer_planes_before_relaxing": "Bi, Bi at 1.6 Å", "bare_work_function_eV": 4.11}, "film": {"formula": "Rh", "space_group": "Fm-3m", "lattice_lengths_A": [3.795, 3.795, 3.795], "face": "(111)", "cells_in_the_ending": 1, "outer_planes_before_relaxing": "Rh, Rh at 2.2 Å", "note": "The lattice lengths are the unstrained crystal's, and the bare levels the strained film's.", "bare_work_function_eV": 5.28}, "fit": "3 cells of Rh(111) on 1 of Bi(0001), with [11-2] along [1-210], in 17.7 Å² and 24 atoms; the film is strained by −2.7% and −2.7% in the plane and +1.6% along its normal", "values": {"work_of_separation_J_per_m2": 1.72, "shortest_distance_across_A": 2.77, "contact_potential_eV": 1.17}, "standard_errors": {}, "definitions": {"work_of_separation_J_per_m2": "The energy to part the interface into two relaxed slabs, with the film still strained.", "shortest_distance_across_A": "The shortest distance between an atom of the substrate and one of the film.", "contact_potential_eV": "The film's work function less the substrate's, on the bare faces that join."}, "search": ["the learned potential PET-MAD, with D3's dispersion, relaxed 32 placings, and has a work of separation of 1.72 J/m² for this one", "Bi ends, before relaxing and in one cell of its face, in Bi, Bi at 1.6 Å"], "other_endings": [], "bonding": "shortest distance across 2.77 Å (Rh–Bi, the film's atom first); contacts within 1.17 times their covalent radii and 0.7 Å of both atoms' shortest: Rh–Bi 16.9 per nm² at 2.77–2.85 Å", "structure": {"cell_A": [[4.524, 0.0, 0.0], [-2.262, 3.918, 0.0], [0.0, 0.0, 38.4]], "symbols": "Bi Bi Bi Bi Bi Bi Rh Rh Rh Rh Rh Rh Rh Rh Rh Rh Rh Rh Rh Rh Rh Rh Rh Rh", "substrate_atoms": 6, "positions_from_the_learned_potential_A": [[-0.01, 2.62, 7.65], [4.52, 0.01, 9.25], [2.26, 1.3, 11.8], [0.02, 2.62, 13.47], [-0.01, 0.03, 15.71], [2.23, 1.33, 17.4], [-0.75, 1.43, 30.75], [0.01, 0.12, 28.56], [0.76, 1.43, 26.37], [-0.74, 1.43, 24.14], [0.01, 0.12, 21.95], [0.75, 1.43, 19.78], [1.52, 2.73, 30.75], [2.27, 1.42, 28.56], [-1.5, 2.74, 26.37], [1.52, 2.74, 24.14], [2.28, 1.43, 21.93], [-1.49, 2.75, 19.68], [1.52, 0.12, 30.75], [0.01, 2.73, 28.56], [3.02, 0.13, 26.37], [1.52, 0.12, 24.14], [0.01, 2.73, 21.95], [3.04, 0.1, 19.77]], "relaxed_positions_A": [[-0.01, 2.62, 7.65], [4.52, 0.01, 9.25], [2.26, 1.3, 11.8], [-0.05, 2.64, 13.46], [0.05, -0.01, 15.7], [2.26, 1.33, 17.41], [-0.76, 1.4, 30.79], [-0.01, 0.09, 28.6], [0.75, 1.4, 26.41], [-0.75, 1.41, 24.18], [0.01, 0.11, 21.97], [0.75, 1.43, 19.75], [1.5, 2.7, 30.79], [2.25, 1.39, 28.6], [-1.51, 2.71, 26.41], [1.51, 2.72, 24.18], [2.27, 1.42, 21.97], [-1.49, 2.75, 19.76], [1.5, 0.09, 30.79], [-0.01, 2.7, 28.6], [3.01, 0.1, 26.41], [1.51, 0.11, 24.18], [0.01, 2.72, 21.97], [3.03, 0.1, 19.77]], "largest_force_eV_per_A": 0.018}, "notes_on_the_results": {"warnings": ["Bi has few states at its Fermi level, which its faces, strain or doping can therefore move, and it's calculated without spin–orbit coupling."]}, "run_times": ["structure search with the learned potential PET-MAD and D3 (24 atoms): 72 s on 16 vCPUs (AMD EPYC).", "r²SCAN+rVV10 relaxation of a slab in our DFT code, 3 runs (6 to 24 atoms): 13 to 108 s each on 16 vCPUs (AMD EPYC, Intel Xeon).", "r²SCAN+rVV10 single point of a slab in our DFT code, 3 runs (6 to 24 atoms): 32 to 100 s each on 16 vCPUs (AMD EPYC, Intel Xeon)."]}